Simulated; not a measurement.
{"formula": "La2Rh5Cu2Sb", "space_group": "P4/mbm", "property": "optical response and colour of a metal", "method": {"name": "r²SCAN", "program": "dft", "known_error": "In our tests on 21 metals, its reflectance near 633 nm missed the measured one by 4 percentage points in the median, but by 19 to 28 in copper, TiN and AuAl₂, and in an earlier test by 38 in VN."}, "notes": ["The spectrum is that of independent particles, without local fields or spin–orbit coupling. The free electrons' damping isn't calculated, but taken as 0.1 eV. The transitions between bands are smeared by 0.1 eV, and their lifetimes, which would smooth peaks and dips, are left out.", "A reflectance is a flat surface's at normal incidence, and the colour is that of its mirror reflection in daylight. They and ε are means over polarisations. The film is free-standing and has that mean ε, and the sunlight is AM1.5G. The sphere is far smaller than the wavelength, and a value for a range is a mean over photon energy.", "r²SCAN puts the filled d bands of Cu too high, so any transitions from them begin too low, in a true metal by some tenths of an eV. r²SCAN misplaces the f levels of La, so the transitions from or to them are unreliable.", "The lowest plasmon is taken as the first energy at which ε₁ rises through zero with an ε₂ under 2, or under 5 if that zero is sharp. The strongest peak of energy loss can lie far higher. Over 8 eV ε₁ often grazes zero, so the plasmon can be many eV wide, and another zero could have counted. Its energy hasn't been tested against measurement."], "values": {"unscreened_plasma_energy_of_free_electrons_eV": 3.08, "least_unscreened_plasma_energy_over_polarisations_eV": 2.71, "polarisation_of_plasmon_and_onset": "along c", "lowest_plasmon_eV": 11.01, "interband_onset_eV": null, "reflectance_percent": {"450 nm": 48, "550 nm": 52, "633 nm": 51, "650 nm": 52}, "permittivity_at_633_nm": {"ε1": 2.5, "ε2": 20}, "interband_ε2": {"0.5 eV": 56, "0.75 eV": 34, "1 eV": 31, "1.25 eV": 28, "1.5 eV": 25, "2 eV": 20, "3 eV": 14, "5 eV": 11}, "colour_CIELAB": {"L*": 77, "a*": -2, "b*": 3, "C*": 4}, "sunlight_absorbed_by_an_opaque_piece_percent": 44, "daylight_through_a_10_nm_film_percent": 23, "width_of_hyperbolic_range_eV": 0.0, "absorption_of_a_small_sphere_in_water_um2_per_um3": {"400 to 700 nm": 14, "700 to 1350 nm": 5.3}, "mean_interband_ε2_from_800_to_2500_nm": 32}, "structure": {"cell": {"a": 9.529, "c": 3.815}, "sites": [["La", "4g", 0.1742, 0.6742, 0], ["Rh", "2c", 0, 0.5, 0.5], ["Rh", "8j", 0.0687, 0.2094, 0.5], ["Cu", "4g", 0.3774, 0.8774, 0], ["Sb", "2a", 0, 0, 0]], "relaxed_in": "r²SCAN", "starting_structure": "a calculated one from the Alexandria database"}, "ground_state": {"method": "r²SCAN", "program": "dft", "energy_above_hull_meV_per_atom": 40, "magnetic_order": "none"}, "notes_on_the_results": {"notes": ["The free electrons' plasma energy is 3.08 eV (2.7 across c and 3.7 along c). The plasmon is given for light polarised along c, where the crystal conducts best. That polarisation's ε₁ first rises through zero at 1.96 eV, but with an ε₂ of 22 that is too damped to count as a plasmon. The lowest zero that is sharp, or has little loss, is the plasmon at 11.01 eV.", "For light polarised along c, the ε₂ of the transitions between bands is already over 1 at 0.3 eV, the lowest energy that is looked at, so no onset is given. A clear window, in which it stays under 1 just above the plasmon, is looked for only where the plasmon lies under 5 eV.", "At 633 nm, depending on the polarisation, it reflects 50% across c and 55% along c, a contrast of 6 points by the unrounded values.", "The absorption of a small sphere of it in water has no strong, clear peak between 0.5 and 5 eV, but rises to 51 μm² per μm³ by 5 eV. The sphere's plasmon needs ε₁ near −3.5 and a small ε₂.", "From 0.91 eV to 1.95 eV, ε₁ is negative for one polarisation and positive for another, and that is the widest of several such stretches. But to count as hyperbolic it has to be larger in size than ε₂ in both, and no such range is 0.05 eV wide. Within that stretch it comes nearest at 1.08 eV, where ε is 4.5 + 28i across c and −6.5 + 37i along c."]}, "run_times": {"this_property": ["r²SCAN single point with independent-particle optics (20 atoms, 192 k-points, 96-point k-mesh for the optics, 364 bands, k·p interpolation between the k-points): 11 min on 4 vCPUs (Intel Xeon)."]}}